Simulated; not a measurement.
{"formula": "Mo6Fe7", "space_group": "R-3m", "property": "surface energy and work function", "of": {"face": "(0 0 0 1)", "terminations": ["2 Mo, with Mo at 1.21 Å beneath it as cut", "Mo, with 3 Fe at 1.15 Å beneath it as cut"]}, "method": {"name": "r²SCAN on a slab", "program": "dft", "known_error": "In our r²SCAN tests on four faces of Fe and Ni, work functions were 0.25 to 1.0 eV too low, and Fe's mean surface energy matched measurement; other magnets' are untested."}, "notes": ["The slab was started in the crystal's magnetic order, and no other was tried at the face.", "The surface stress is rough: in our test on one face of a metal, it went from 0.8 to 1.9 N/m with the mesh and the thickness.", "The moments are sizes, for each element's outermost atoms, however deep those lie. Each is within a sphere whose radius is about 0.4 of its atom's shortest bond, so a change in that bond at the face changes the value by that alone.", "The cut breaks 35.2 Mo–Mo (2.41 to 3.03 Å) and 30.2 Mo–Fe (2.69 to 2.77 Å) bonds per nm², for the two new faces together.", "The slab's two sides differ, so its energy and stress are their means, and any pair of numbers is in the order of the terminations.", "The slab is bare and stoichiometric. A learned potential (PET-OMat) chose its cut and starting positions, from which r²SCAN relaxed it, with its middle held. A reconstruction may have been missed, and no other thickness was tried.", "The remaining notes are on the crystal's structure and ground state.", "r²SCAN puts the magnetic metals Cr, Fe and Co too low in energy beside many of their compounds, so one that has been made can seem unstable, most of all where that element is among its competing phases.", "r²SCAN can give a metal moments that are too large, or that the real one lacks, and can choose the wrong order."], "values": {"mean_surface_energy_J_per_m2": 2.86, "work_function_eV": [4.41, 3.95], "mean_tensile_surface_stress_averaged_over_directions_N_per_m": 2.5, "outer_atoms_move_out_from_slab_middle_A": [{"Mo": -0.16}, {"Mo": -0.18}], "moment_within_spheres_of_topmost_atoms_μB": [{"Fe": 2.59}, {"Fe": 2.58}], "their_moment_within_spheres_in_the_crystal_μB": [{"Fe": 2.4}, {"Fe": 2.4}]}, "structure": {"cell": {"a": 4.793, "c": 26.052}, "sites": [["Mo", "6c", 0, 0, 0.1682], ["Mo", "6c", 0, 0, 0.3499], ["Mo", "6c", 0, 0, 0.4537], ["Fe", "3a", 0, 0, 0], ["Fe", "18h", 0.1656, 0.8344, 0.7429]], "relaxed_in": "r²SCAN", "starting_structure": "a calculated one from the Materials Project", "slab": {"atoms": 26, "thickness_A": 17.4, "surface_cell": {"a": 4.79, "b": 4.79, "gamma": 120.0}}}, "ground_state": {"method": "r²SCAN", "program": "dft", "energy_above_hull_meV_per_atom": 129, "magnetic_order": "antiferromagnetic"}, "notes_on_the_results": {"notes": ["Another cut of this face gives 2.87 J/m², as the mean of its two sides."]}, "run_times": {"this_property": ["The learned potential PET-OMat, first guess at the structure, which DFT may not use (26 atoms): 9 s on 4 vCPUs (AMD EPYC).", "The learned potential PET-OMat, screening and relaxations of candidate slabs, 3 runs (at most 96 atoms): from 54 s (1 face) to 2.9 min (6 faces) on 16 vCPUs, summing to 4.9 min.", "r²SCAN relaxation in a fixed cell, 2 runs (26 atoms, 64 k-points, spin-polarised, cell with vacuum): 2.5 min (7 steps) and 2.8 min (5 steps) on 4 vCPUs (AMD EPYC).", "r²SCAN relaxation in a fixed cell, 2 runs (78 atoms, spin-polarised, cell with vacuum): 4.0 min (16 k-points, 7 steps) and 7.2 min (24 k-points, 11 steps) on 16 vCPUs (AMD EPYC).", "r²SCAN single point, 3 runs (26 atoms, spin-polarised): from 98 s (144 k-points, cell with vacuum) to 11 min (576 k-points) on 4 vCPUs, summing to 15 min.", "r²SCAN single point, 3 runs (spin-polarised): from 2.4 min (26 atoms, 768 k-points) to 6.2 min (78 atoms, 48 k-points, cell with vacuum) on 16 vCPUs (AMD EPYC), summing to 11 min.", "r²SCAN single point (26 atoms, 612 k-points, spin-polarised): 8 s on one H100 GPU.", "Together these used 8.6 vCPU-hours and 8 s of an H100.", "These runs were for 4 cuts of its faces together."]}}